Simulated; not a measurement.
{"formula": "Ag2Zn3F8", "space_group": "C2/m", "property": "point defect", "of": {"defect": "interstitial H"}, "method": {"name": "DD-RSH-CAM supercell at one k-point, with the atoms held where r²SCAN left them after a search in PBEsol, and corrected for its size", "program": "VASP 6.6.1, with our DFT code for the band gap and the permittivities, and pydefect 0.10.1 for the correction", "known_error": "Hydrogen's levels were 0.13 eV from measured ones on average in eight semiconductors, though in wide gaps it came out deep where a shallow state is also seen."}, "notes": ["Charges from +1 to −1 were calculated, in a supercell of 78 atoms whose images lie 10.6 Å apart. There, at one mean-value k-point, away from Γ, VASP relaxed twelve defect structures with PBEsol, and then, with r²SCAN, the best at each charge that the defect held. A relaxation stops, often at its first step in the second functional, once it is predicted to gain under 4 meV more in the first or 8 meV in the second, and that gain is counted. One that runs out of steps may have up to 50 meV left. The size correction (after Kumagai and Oba) uses a static permittivity of 6.9 to 8.3 by axis.", "Only its likeliest places were calculated, so a lower one may have been missed. Only the nearest neighbours are listed, so longer bonds may be left out.", "In our tests on seven alkali halides, DD-RSH-CAM's gap was within 0.45 eV of the measured one in five, and 0.8 and 1.3 eV too wide in the two fluorides. So this gap may be too wide, and levels may lie nearer one edge or both than is given.", "The remaining notes are on the crystal's structure and ground state.", "r²SCAN puts Cu's and Ag's filled d levels too high, so such a compound's gap is typically 1 to 2 eV too narrow, and can close."], "caution": "Some of these results are doubtful; see the notes after them.", "values": {"host_band_gap_eV": 7.01, "stable_charges": [1, -1], "transition_levels": [{"charges": "+1/-1", "above_valence_band_eV": 5.64, "below_conduction_band_eV": 1.37}]}, "structure": {"cell": {"a": 10.942, "b": 6.244, "c": 5.277, "beta": 92.03}, "sites": [["Ag", "4i", 0.2786, 0, 0.9839], ["Zn", "2a", 0, 0, 0], ["Zn", "4h", 0, 0.2585, 0.5], ["F", "4i", 0.0974, 0, 0.6749], ["F", "4i", 0.3969, 0, 0.3633], ["F", "8j", 0.0988, 0.223, 0.1886]], "relaxed_in": "r²SCAN", "starting_structure": "a calculated one from the Alexandria database"}, "ground_state": {"method": "r²SCAN", "program": "our DFT code", "energy_above_hull_meV_per_atom": 57, "magnetic_order": "none"}, "notes_on_the_results": {"notes": ["VASP then ran DD-RSH-CAM on three of the defect's structures and on the perfect cell, with the atoms held. Those are the states that were stable in r²SCAN or might become so, and the hybrid hasn't tested any other charge. The valence-band top is the perfect cell's highest level, moved by r²SCAN's step from its k-point to the true top, and the gap of 7.0 eV is DD-RSH-CAM's by our DFT code. DD-RSH-CAM's share of exact exchange falls from 100% at short range to 39% at long range, which is the inverse of the crystal's electronic permittivity, and is half way between at 0.3 Å.", "As the Fermi level rises through the gap, the defect's charge goes from +1 to −1. (+1/−1) lies 5.64 eV above the valence-band top and 1.37 eV below the conduction-band bottom. It takes more than one electron at once (negative U), and there the charge 0 lies 0.86 eV higher.", "Counting from the valence-band top, the study from r²SCAN's energies, in HSE06's gap of 3.6 eV, has (+1/−1) at 2.90 eV. That puts (+1/−1) 0.69 eV below HSE06's conduction-band bottom.", "At a charge of +1, it has 2 F at 1.10 to 1.23 Å, and one F atom has moved 0.8 Å towards it. At a charge of −1, it has 2 Ag at 1.75 Å, and one F atom has moved 1.0 Å away from it.", "At a charge of +1, DD-RSH-CAM leaves a force of 0.8 eV/Å, net of any in the perfect cell, on an atom, so that state might gain up to some tenths of an eV by relaxing."]}, "run_times": {"this_property": ["Our DFT code, r²SCAN DFPT permittivity and Born charges with their ground state (13 atoms, 90 k-points, further k-points of its own for the field's response): 21 s on 16 vCPUs (AMD EPYC).", "Our DFT code, RPA@r²SCAN dielectric matrix at one q-point with its ground state (13 atoms, 4 k-points, 752 empty bands, 150 eV screening cutoff): 8 s on 16 vCPUs (AMD EPYC).", "Our DFT code, DD-RSH-CAM single point (13 atoms, 50 k-points): 47 s on 16 vCPUs (Intel Xeon 6975P-C).", "Our DFT code, r²SCAN single point (13 atoms, 50 k-points): 7 s on 4 vCPUs (Intel Xeon).", "Our DFT code, HSE06 single point (13 atoms, 50 k-points): 31 s on 16 vCPUs (AMD EPYC).", "Our DFT code, r²SCAN single point with band energies (13 atoms, 135 k-points, bands at 4 k-points): 11 s on 4 vCPUs (Intel Xeon).", "Our DFT code, r²SCAN DFPT Γ-point phonons, permittivity and Born charges with their ground state (13 atoms, 90 k-points, further k-points of its own for the field's response): 63 s on 16 vCPUs (Intel Xeon).", "pydefect, finite-size charge corrections, 14 runs: 2 to 4 s each on 4 vCPUs, summing to 31 s.", "Its runs, timed or not, include those on the perfect crystal, and the semilocal search for the defect's structures."]}}